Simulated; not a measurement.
{"formula": "BaYCuTe2S", "space_group": "Cmcm", "property": "Seebeck coefficient against doping and temperature", "of": {"carriers": "electrons"}, "method": {"name": "Boltzmann equation at a constant relaxation time, on r²SCAN's bands with spin–orbit coupling and without rVV10", "program": "The DFT code and BoltzTraP2 26.3.1", "known_error": "In our tests on 18 doped crystals with gaps under 1 eV in r²SCAN, it missed 76 measured coefficients by 24 μV/K in the median, and nine in ten by under 100. Our checks add no k-points between the lines that a note describes, so a value can occasionally be off by several times what they show, above all where many bands cross near an edge, as in a supercell."}, "notes": ["Each mass is that of one parabolic band with as many electrons and the same conductivity or Seebeck coefficient. Those are of the electrons alone, and count the undoped crystal's own among them.", "The values without an axis are for grains of all orientations side by side.", "While one sign of carrier conducts, the coefficient depends on how the relaxation time changes with energy, and not on its length. The second set of values has scattering in proportion to the density of states, which in doped crystals missed measurements by more, nearly always falling short, and sometimes had the wrong sign.", "The highest power factor is sought among the dopings of 10¹⁷ to 10²¹ per cm³ that give the coefficient the carriers' own sign, and leave the Fermi level within 0.5 eV of the gap.", "Doping only moves the Fermi level in the static crystal's bands, which is crude at 10²¹ per cm³. Phonon drag and polarons are left out, and whether the crystal can be so doped or so heated isn't calculated.", "The remaining notes are on the crystal's structure and ground state.", "r²SCAN+rVV10 puts Cu's and Ag's filled d levels too high, so such a compound's gap is typically 0.6 to 1.1 eV too narrow, and can close.", "With spin–orbit coupling a gap in r²SCAN+rVV10 is usually too narrow, so it needn't be nearer the real one than the gap without."], "caution": "Some of these results are doubtful; see the notes after them.", "structure": {"cell": {"a": 4.253, "b": 14.665, "c": 10.612}, "sites": [["Ba", "4c", 0, 0.2783, 0.25], ["Y", "4a", 0, 0, 0], ["Cu", "4c", 0, 0.5241, 0.25], ["Te", "8f", 0, 0.3586, 0.5625], ["S", "4c", 0, 0.9431, 0.25]], "relaxed_in": "r²SCAN+rVV10", "starting_structure": "a calculated one from the Open Quantum Materials Database"}, "values": {"net_doping_per_cm3": [1e+18, 1e+19, 1e+20, 1e+21], "seebeck_coefficient_microvolt_per_K": {"300 K": [-398, -208, -67, null], "600 K": [-488, -294, -123, null], "900 K": [-323, -343, -166, null]}, "seebeck_coefficient_with_scattering_by_density_of_states_microvolt_per_K": {"300 K": [-352, -166, -40, null], "600 K": [-438, -245, -82, null], "900 K": [-372, -292, -116, null]}, "seebeck_coefficient_by_axis_microvolt_per_K": {"a": {"300 K": [-399, -209, -68, null], "600 K": [-490, -296, -125, null], "900 K": [-329, -347, -170, null]}, "b": {"300 K": [-398, -208, -65, null], "600 K": [-485, -292, -119, null], "900 K": [-261, -336, -158, null]}, "c": {"300 K": [-396, -206, -66, null], "600 K": [-486, -292, -120, null], "900 K": [-396, -341, -161, null]}}, "conductivity_over_relaxation_time_1e18_per_ohm_m_s": {"300 K": [0.064, 0.63, 5.9, null], "600 K": [0.061, 0.61, 5.8, null], "900 K": [0.1, 0.59, 5.6, null]}, "conductivity_over_relaxation_time_by_axis_1e18_per_ohm_m_s": {"a": {"300 K": [0.1, 1.0, 9.9, null], "600 K": [0.1, 1.0, 9.7, null], "900 K": [0.17, 0.99, 9.5, null]}, "b": {"300 K": [0.049, 0.48, 4.5, null], "600 K": [0.046, 0.46, 4.3, null], "900 K": [0.079, 0.44, 4.1, null]}, "c": {"300 K": [0.038, 0.37, 3.4, null], "600 K": [0.036, 0.35, 3.3, null], "900 K": [0.054, 0.34, 3.2, null]}}, "undoped_seebeck_coefficient_microvolt_per_K": {"300 K": null, "600 K": -117, "900 K": -110}, "undoped_seebeck_coefficient_with_scattering_by_density_of_states_microvolt_per_K": {"300 K": -262, "600 K": -295, "900 K": -274}, "undoped_seebeck_coefficient_by_axis_microvolt_per_K": {"a": {"300 K": -56, "600 K": -110, "900 K": -118}, "b": {"300 K": -51, "600 K": -18, "900 K": -11}, "c": {"300 K": -386, "600 K": -314, "900 K": -259}}, "undoped_conductivity_over_relaxation_time_1e18_per_ohm_m_s": {"300 K": 2e-06, "600 K": 0.0043, "900 K": 0.076}, "undoped_conductivity_over_relaxation_time_by_axis_1e18_per_ohm_m_s": {"a": {"300 K": 3.4e-06, "600 K": 0.0073, "900 K": 0.13}, "b": {"300 K": 1.6e-06, "600 K": 0.0036, "900 K": 0.064}, "c": {"300 K": 1e-06, "600 K": 0.0021, "900 K": 0.036}}, "undoped_carriers_of_each_sign_per_cm3": {"300 K": 17000000000000.0, "600 K": 4.2e+16, "900 K": 8.1e+17}, "fermi_level_above_the_conduction_band_bottom_eV": {"300 K": [-0.05, 0.02, 0.15, null], "600 K": [-0.16, -0.04, 0.14, null], "900 K": [-0.27, -0.11, 0.11, null]}, "conductivity_mass_in_electron_masses": {"300 K": [0.44, 0.45, 0.47, null], "600 K": [0.46, 0.46, 0.49, null], "900 K": [0.48, 0.48, 0.51, null]}, "seebeck_mass_in_electron_masses": {"300 K": [0.48, 0.48, 0.49, null], "600 K": [0.49, 0.49, 0.5, null], "900 K": [0.5, 0.5, 0.51, null]}, "highest_power_factor_over_relaxation_time_1e10_W_per_m_K2_s": {"300 K": 3.1, "600 K": 8.7, "900 K": 16}, "doping_at_that_power_factor_per_cm3": {"300 K": 3e+19, "600 K": 9e+19, "900 K": 2e+20}, "seebeck_coefficient_at_that_power_factor_microvolt_per_K": {"300 K": -131, "600 K": -132, "900 K": -135}, "gap_of_these_bands_eV": 0.68}, "ground_state": {"method": "r²SCAN+rVV10", "program": "dft", "energy_above_hull_meV_per_atom": 14, "magnetic_order": "none"}, "notes_on_the_results": {"notes": ["The undoped crystal's own electrons and holes change the coefficient by 10 μV/K or more up to 10¹⁸ per cm³ at 900 K, and the second set's often at heavier doping and lower temperature too. Those values hang on the gap, and on giving electrons and holes the same relaxation time. r²SCAN usually makes a gap too narrow. HSE06 gives these bands a gap of 1.06 eV.", "The bands have a gap of 0.68 eV, against a gap of 0.80 eV without spin–orbit coupling.", "Within 0.3 eV of their bottom, the conduction bands have minima at the zone-boundary point k = (0, 1, 0) (one valley). Here k is in the reciprocal axes of the conventional cell. Valleys with a barrier of under 15 meV between them count as one. Where two bands cross, the interpolation can make the crossing look like a valley.", "The sums count the calculated bands' states within 1.2 eV of the band edges, with BoltzTraP2's limit on the Fermi function's argument (fd._FD_XMAX) set to 60. For the second set, our script finds the mean squared velocity at each energy in bins of 0.005 meV, on up to eight randomly shifted k-meshes.", "BoltzTraP2 interpolated the bands from 300 k-points that symmetry leaves distinct, and misses further points near the edges by about 1 meV. The crystal's lattice planes lie up to 10.6 Å apart, so each k-point near a band edge was put on a line of 12 across the zone, at right angles to those planes. As a check, the sums were repeated with lines of half as many, and with a Fourier series that is smoother from one line to the next, each time with other random shifts. That changes the given tables of Seebeck coefficients and conductivities by 5% or less, with a coefficient's size taken as at least 86 μV/K and at most 500. Any that it changes by over 5%, or doesn't give, is null, as is an axis's coefficient wherever its conductivity is. So is any mass or power factor that rests on one, or itself changes by over 10%, or whose best doping isn't settled.", "The undoped values hang on the gap, and the coefficient above all on the assumption that electrons and holes have the same relaxation time. At 300 and 600 K they hold only for a perfect crystal, since a real one's defects can outnumber so few carriers.", "A Seebeck coefficient is also null where the Fermi level would lie over 0.5 eV beyond the gap, which wasn't calculated."]}, "run_times": {"this_property": ["r²SCAN single point, 2 runs (12 atoms): 11 s (48 k-points) and 18 s (120 k-points) on 4 vCPUs (AMD EPYC).", "r²SCAN single point with band energies (12 atoms, 80 k-points, bands at 99 k-points): 16 s on 16 vCPUs (AMD EPYC).", "r²SCAN single point with band energies (12 atoms, 80 k-points, bands at 8 k-points): 15 s on 4 vCPUs (AMD EPYC).", "r²SCAN+SOC single point with band energies, 3 runs (12 atoms, 81 k-points): from 23 s (bands at 28 k-points) to 50 s (bands at 84 k-points) on 16 vCPUs (AMD EPYC), summing to 1.8 min.", "r²SCAN+SOC single point with band energies (12 atoms, 81 k-points, bands at 166 k-points): 3.4 min on 16 vCPUs (Intel Xeon).", "BoltzTraP2, band interpolation and Boltzmann transport, 3 runs (12 atoms, 10 bands): from 10 s (300 irreducible k-points) to 12 s (216 irreducible k-points) on 4 vCPUs (AMD EPYC), summing to 34 s.", "BoltzTraP2, band interpolation and search for valleys (12 atoms, 10 bands, 140 irreducible k-points): 2 s on 4 vCPUs (AMD EPYC).", "Together these used 94 vCPU-minutes."]}}